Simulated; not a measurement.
{"formula": "Ba3Mn2ScO9", "space_group": "P6_3/mmc", "property": "magnetic ordering temperature, exchange couplings and magnons", "method": {"name": "r²SCAN linear response, with a classical Monte Carlo", "program": "The DFT code and UppASD 6.0.2"}, "notes": ["The spins are turned slightly, with all the electrons free to relax, and the energy is mapped on E = −Σ J e·e over pairs of unit vectors, so a positive J favours parallel spins.", "The response leaves out the U with which the crystal was relaxed.", "The Curie–Weiss temperature is much rougher than an ordering temperature, and can have the wrong sign where couplings compete.", "A coupling's neighbours are the number of such pairs that an atom of its first site has, on average.", "The remaining notes are on the crystal's structure and ground state.", "r²SCAN+U can choose the wrong magnetic order, or give one to a crystal that really has none."], "caution": "Some of these results are doubtful; see the notes after them.", "values": {"curie_temperature_K": 128, "mean_field_temperature_K": 202, "curie_weiss_temperature_K": 202, "model_keeps_the_order": true, "magnon_bandwidth_meV": 75, "spin_wave_stiffness_meV_Å2": 122, "exchange_stiffness_pJ_per_m": 1.2, "mean_spins_with_what_they_induce_μB": {"Mn": 2.5}, "chief_couplings": [{"pair": "Mn–Mn", "distance_Å": 2.58, "neighbours": 1, "J_meV": 22.4}, {"pair": "Mn–Mn", "distance_Å": 5.51, "neighbours": 3, "J_meV": 8.0}, {"pair": "Mn–Mn", "distance_Å": 5.74, "neighbours": 6, "J_meV": 1.7}, {"pair": "Mn–Mn", "distance_Å": 6.29, "neighbours": 6, "J_meV": 0.5}, {"pair": "Mn–Mn", "distance_Å": 7.73, "neighbours": 6, "J_meV": -0.9}, {"pair": "Mn–Mn", "distance_Å": 7.96, "neighbours": 3, "J_meV": -0.9}]}, "structure": {"cell": {"a": 5.737, "c": 13.977}, "sites": [["Ba", "2b", 0, 0, 0.25], ["Ba", "4f", "1/3", "2/3", 0.0921], ["Mn", "4f", "1/3", "2/3", 0.6575], ["Sc", "2a", 0, 0, 0], ["O", "6h", 0.5218, 0.0436, 0.25], ["O", "12k", 0.1738, 0.3476, 0.5853]], "relaxed_in": "r²SCAN+U (U = 1.7 eV on Mn)", "starting_structure": "a guess, made by putting other elements into another crystal's structure, and relaxing or resizing it with learned potentials"}, "ground_state": {"method": "r²SCAN+U", "program": "dft", "energy_above_hull_meV_per_atom": 4, "magnetic_order": "ferromagnetic"}, "notes_on_the_results": {"notes": ["An oxide or a halide without a gap is often a false metal, whose couplings can be far from the real crystal's.", "In this calculation it is a metal.", "All of one atom's couplings add up to: Mn +52.1 meV. The model fades them out between 12 and 24 Å, and each sum is of the faded ones, though the chief couplings are given whole.", "In the model this order is stable against every small turn, so no spiral, canting or other order lies lower.", "The magnons are from linear spin-wave theory without anisotropy. The higher magnons would be broadened by the electrons' spin flips.", "The response is on a k-mesh of 324 points, with a smearing of 0.1 eV.", "A metal's distant couplings converge slowly. In our test on 142 metals of up to 16 atoms, by the force theorem, a k-mesh 1.5 times as fine, with the couplings faded out by 36 Å, changed the mean-field temperature by a median 1%. It changed those stiffnesses and magnon speeds that we would give as values by a median 3%, and one in ten by over 14%, and it reversed the order's stability against small turns in 9 of the metals.", "The remaining notes are on the crystal's structure and ground state.", "The ground state's Fermi level lies about 0.4 eV below a gap of about 2.6 eV, with 2 holes between them for every 30 atoms.", "The crystal comes out as a metal with its U, which suits insulators: a U favours moments, and an order of charges or orbitals that would open a gap can be missed."]}, "run_times": {"this_property": ["r²SCAN single point (30 atoms, 50 k-points, spin-polarised, light settings): 53 s on 4 vCPUs (AMD EPYC).", "r²SCAN single point with exchange couplings (30 atoms, 324 k-points, spin-polarised): 12 min on 8 vCPUs (Intel Xeon).", "UppASD, classical Heisenberg Monte Carlo temperature scan with the model's ground state and spin waves (4 spins and 1,132 couplings per cell, supercells of some thousands of spins): 4.2 min on 2 vCPUs (AMD EPYC).", "Together these used 1.8 vCPU-hours."]}}